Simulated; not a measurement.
{"formula": "SrMgAg2Ga", "space_group": "Imm2", "property": "plasma frequency and Fermi velocity", "method": {"name": "r²SCAN", "program": "The DFT code and BoltzTraP2 26.3.1", "known_error": "In our tests on 28 metals, its plasma frequencies missed the measured ones by 13% in the median and were mostly too high, most of all in the magnets Fe and FeSn, at 1.7 and 2.6 times the measured."}, "notes": ["BoltzTraP2 interpolated the bands from 766 irreducible k-points. The sums over the Fermi surface are at 300 K, without spin–orbit coupling. The plasma frequency is Drude's, unscreened. All electrons are taken to have one mean free path λ, which isn't calculated. Correlations that make electrons heavier are left out."], "structure": {"cell": {"a": 4.221, "b": 4.536, "c": 12.083}, "sites": [["Sr", "2a", 0, 0, 0], ["Mg", "2b", 0, 0.5, 0.2537], ["Ag", "2a", 0, 0, 0.6043], ["Ag", "2b", 0, 0.5, 0.7545], ["Ga", "2a", 0, 0, 0.3874]], "relaxed_in": "r²SCAN", "starting_structure": "a calculated one from the Alexandria database"}, "values": {"plasma_frequency_eV": 5.42, "rms_fermi_velocity_1e5_m_per_s": 6.96, "resistivity_times_mean_free_path_1e-16_ohm_m2": 12.8, "lowest_plasma_frequency_eV": 4.82, "highest_plasma_frequency_eV": 5.79, "resistivity_times_mean_free_path_along_best_axis_1e-16_ohm_m2": 12.2, "resistivity_times_mean_free_path_along_worst_axis_1e-16_ohm_m2": 14.0}, "ground_state": {"method": "r²SCAN", "program": "dft", "energy_above_hull_meV_per_atom": 82, "magnetic_order": "none"}, "notes_on_the_results": {"notes": ["The plasma frequency is 5.79 eV along c, 5.60 along a and 4.82 along b, with a root mean square of 5.42. On their own k-mesh, these sums have 0.54 states per eV and atom at the Fermi level.", "The resistivity times λ is 12.2 × 10⁻¹⁶ Ω m² along a, 12.4 along c and 14.0 along b, with a harmonic mean of 12.8."]}, "run_times": {"this_property": ["r²SCAN single point with band energies, 4 runs (5 atoms, 392 k-points): from 23 s (bands at 112 k-points) to 39 s (bands at 320 k-points) on 4 vCPUs (AMD EPYC), summing to 2.2 min.", "r²SCAN single point with band energies (5 atoms, 392 k-points, bands at 766 k-points): 24 s on 16 vCPUs (AMD EPYC).", "BoltzTraP2, band interpolation and Boltzmann transport, 3 runs (5 atoms, 5 bands): from 10 s (112 irreducible k-points) to 13 s (766 irreducible k-points) on 4 vCPUs (AMD EPYC), summing to 34 s.", "Together these used 18 vCPU-minutes."]}}